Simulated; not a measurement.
{"formula": "Sc6FeTe2", "space_group": "P-62m", "property": "magnetocrystalline anisotropy and orbital moments", "method": {"name": "r²SCAN with spin–orbit coupling, in the projected form, by second variation, summed by tetrahedra", "program": "dft", "known_error": "On 20 ferromagnetic metals in our tests, given their measured structures and orders, it had the measured easy direction for 16 and the anisotropy constant within a factor of two for 10, but another order can reverse its sign. r²SCAN has no unique form for spins that can tilt. On 60 random magnets with small cells, in the DFT code but with smearing, older PAW data and coarser k-meshes, the spin–orbit part in its multicollinear form, which we trust less, differed from the projected form's by a median of 21%, and had the other sign for 6. In the projected form, second variation came within 10% of self-consistent runs for 56 of the 58 of those that had both."}, "notes": ["The anisotropy is for 0 K, and includes the dipolar energy. We haven't tested the orbital moments against measurements.", "An element's sites are numbered as they come in the structure.", "The remaining notes are on the crystal's structure and ground state.", "r²SCAN can give a metal moments that are too large, or that the real one lacks, and can choose the wrong order."], "values": {"anisotropy_constant_MJ_per_m3": -0.1, "anisotropy_energy_meV_per_magnetic_atom": -0.13, "easy_plane_at_right_angles_to": "c", "direction_is_clear_of_the_k_point_error": true, "spin_magnetisation_T": 0.12, "orbital_moments_μB": {"spins along c": {"Fe": 0.048}, "spins along a": {"Fe": 0.042}}}, "structure": {"cell": {"a": 7.71, "c": 3.853}, "sites": [["Sc", "3f", 0.3905, 0, 0], ["Sc", "3g", 0.7645, 0, 0.5], ["Fe", "1a", 0, 0, 0], ["Te", "2d", "1/3", "2/3", 0.5]], "relaxed_in": "r²SCAN", "starting_structure": "a calculated one from the Materials Project"}, "ground_state": {"method": "r²SCAN", "program": "dft", "energy_above_hull_meV_per_atom": 0, "magnetic_order": "ferromagnetic"}, "notes_on_the_results": {"notes": ["Spin–orbit coupling is added to the collinear state by second variation. In r²SCAN the spin moments within atomic spheres are Sc1 0.08, Sc2 −0.13, Fe 2.39 μB.", "The spins lie in the plane at right angles to c. Along c they cost 0.129 meV per magnetic atom more, so K = −0.104 MJ/m³, to within about 0.014 from the k-points and how they are summed.", "In meV per magnetic atom, the energy along a less that along c is made of −0.093 from spin–orbit coupling in second variation with smearing, −0.033 from removing the smearing and −0.004 from the dipolar fields between the atoms (without a sample's shape). Half the change in each element's spin–orbit energy is Sc +0.017, Fe −0.114, Te +0.006. That splits what two elements cause together equally between them, and would add up to the first part if second order were exact.", "Orbital moments are means over a site's atoms, projected on orthogonalised (Löwdin) atomic orbitals, in second variation, and positive where parallel to the atom's spin.", "The anisotropy field 2|K|/M would be 2.11 T, but no field, magnetic hardness or energy product is given as a value where μ₀M is under 0.2 T.", "The dipolar part is summed over the spin density of the run without spin–orbit coupling. It leaves out each atom's field on itself, taking an atom to be all the points that lie nearest to it. With touching spheres as the atoms, it would be −0.006 meV per magnetic atom, in place of −0.004.", "In its projected form, r²SCAN sees the spin density only along the direction that is being tested, so a tilt of the spins away from that direction has no exchange field.", "The finest k-mesh has 2,000 points. The directions' energies are summed on it by tetrahedra, which have no smearing but converge more slowly with the k-mesh. The density, the spin and orbital moments and the elements' shares have a Gaussian smearing of 0.1 eV. The PAW data and the cutoff, of 561 eV, are the defaults of the DFT code."]}, "run_times": {"this_property": ["r²SCAN single point (9 atoms, 250 k-points, spin-polarised): 47 s on 4 vCPUs (Intel Xeon).", "NumPy and SciPy, dipolar sum over the spin density: 8 s on 4 vCPUs (Intel Xeon).", "r²SCAN single point with force-theorem magnetic anisotropy, continued from the converged state (9 atoms, 250 k-points, 2,000-point k-mesh for the non-self-consistent bands, spin-polarised): 6.3 min on 4 vCPUs (Intel Xeon).", "Together these used 29 vCPU-minutes."]}}